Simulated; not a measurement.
{"formula": "Mg2CoIrP2", "space_group": "Ibam", "property": "band gap", "method": {"name": "HSE06, without phonons or spin–orbit coupling", "program": "dft", "known_error": "In our tests HSE06 closed several narrow gaps, of up to 0.3 eV, and an optical one of 0.75 eV. A zero can also be false where the real crystal has a lower symmetry."}, "notes": ["The run keeps the crystal's symmetry, so it could miss a gap that needs orbitals or charges to order.", "The remaining notes are on the crystal's structure and ground state.", "r²SCAN puts the magnetic metals Cr, Fe and Co too low in energy beside many of their compounds, so one that has been made can seem unstable, most of all where that element is among its competing phases.", "r²SCAN can give a metal moments that are too large, or that the real one lacks, and can choose the wrong order."], "caution": "The crystal's structure or ground state is in some doubt; see the notes after the results.", "values": {"band_gap_eV": 0.0}, "structure": {"cell": {"a": 5.561, "b": 11.681, "c": 5.509}, "sites": [["Mg", "8j", 0.2524, 0.3348, 0], ["Co", "4a", 0, 0, 0.25], ["Ir", "4b", 0.5, 0, 0.25], ["P", "8j", 0.2256, 0.1124, 0]], "relaxed_in": "r²SCAN", "starting_structure": "a calculated one from the Alexandria database"}, "ground_state": {"method": "r²SCAN", "program": "dft", "energy_above_hull_meV_per_atom": 114, "band_gap_eV": 0.0, "band_gap_with_spin_orbit_eV": 0.0, "magnetic_order": "antiferromagnetic", "kind_of_order_is_decided_in_this_method": false}, "notes_on_the_results": {"notes": ["The remaining notes are on the crystal's structure and ground state.", "The magnetic order is undecided, since the lowest states are too close to rank with confidence."]}, "run_times": {"this_property": ["HSE06 single point with band energies (24 atoms, 75 k-points, bands at 17 k-points, spin-polarised): 3.9 min on 32 vCPUs (Intel Xeon).", "HSE06 single point (24 atoms, 75 k-points, spin-polarised): 1.9 min on 16 vCPUs (AMD EPYC).", "Together these used 2.6 vCPU-hours."]}}